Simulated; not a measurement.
{"formula": "BaSr2PbI8", "space_group": "P2/m", "property": "orbital make-up of the electronic states", "method": {"name": "r²SCAN+rVV10, with Löwdin's projections of the states", "program": "our DFT code", "known_error": "In our tests on 61 crystals, our DFT code and VASP agreed within 0.05 eV on a centre and 1 point on a share nine times in ten, but another choice of orbitals often changes a share by 10 to 60% of itself, and typically moves a centre by 0.1 eV, or by 0.3 for an early metal's d and 0.7 for a metal's p."}, "notes": ["Our DFT code projects the states on free atoms' orbitals, made orthogonal by Löwdin's method, and our own script averages over energy, so counts and shares are approximate.", "A shell's centre is the mean energy of the middle 80% of its filled states, over all its element's atoms, and its marks are the means around their 10% and 90% points. Its count includes its share of the bonds, so a formally empty shell has one too.", "Energies are from the valence-band top, and states are counted down to −17 eV. A shell may have gaps between its marks, so its centre is a mean and needn't be a level. Weight in a distant band can pull a mark far out, and the centre too.", "The shares of the highest filled and the lowest empty state are means over any states that are degenerate with them. Those within 0.3 eV can differ, since a flatter band nearby can outweigh that state.", "The rest of the states lies in shells that aren't named, such as most elements' outer s, or in no orbital, as between the atoms. Most metals' empty p shells aren't projected on, so their neighbours' counts and shares take in part of that weight.", "The empty d shells of Ba and Sr are projected on for the shares, and not for the counts.", "The d shells of Ba and Sr are wide enough to take in part of the neighbours' states, so their weight in the filled states can be too high.", "These states are calculated without spin–orbit coupling, which would split Ba 5p, I 5p and Pb 6p.", "The remaining notes are on the crystal's structure and ground state.", "Without spin–orbit coupling, the gap in r²SCAN+rVV10 of a halide of Tl or Pb is typically about 10% too narrow.", "With spin–orbit coupling a gap in r²SCAN+rVV10 is usually too narrow, so it needn't be nearer the real one than the gap without."], "values": {"filled_shells": {"Ba 5p": {"electrons_per_atom": 6.0, "centre_eV": -12.31, "lower_mark_eV": -12.5, "upper_mark_eV": -11.1}, "Pb 6s": {"electrons_per_atom": 2.0, "centre_eV": -6.76, "lower_mark_eV": -8.4, "upper_mark_eV": -1.5}, "Pb 6p": {"electrons_per_atom": 1.5, "centre_eV": null, "lower_mark_eV": null, "upper_mark_eV": -1.6}, "I 5p": {"electrons_per_atom": 5.6, "centre_eV": -1.23, "lower_mark_eV": -2.2, "upper_mark_eV": -0.4}}, "shares_within_0.3_eV_of_the_valence_band_top_percent": {"I 5p": 90, "Pb 6s": 6, "Ba 5d": 1, "Sr 4d": 1, "the rest": 1}, "shares_within_0.3_eV_of_the_conduction_band_bottom_percent": {"Pb 6p": 59, "Sr 4d": 17, "I 5p": 11, "Ba 5d": 1, "the rest": 13}, "shares_of_the_highest_filled_state_percent": {"I 5p": 89, "Pb 6s": 10, "the rest": 1}, "shares_of_the_lowest_empty_state_percent": {"Pb 6p": 61, "Sr 4d": 19, "I 5p": 7, "the rest": 13}}, "structure": {"cell": {"a": 7.399, "b": 9.796, "c": 7.796, "beta": 90.04}, "sites": [["Ba", "1a", 0, 0, 0], ["Sr", "2l", 0.5, 0.256, 0.5], ["Pb", "1b", 0, 0.5, 0], ["I", "2m", 0.2539, 0, 0.635], ["I", "2n", 0.2422, 0.5, 0.6518], ["I", "4o", 0.2582, 0.2639, 0.1484]], "relaxed_in": "r²SCAN+rVV10", "starting_structure": "a calculated one from the Alexandria database"}, "ground_state": {"method": "r²SCAN+rVV10", "program": "our DFT code", "energy_above_hull_meV_per_atom": 57, "magnetic_order": "none"}, "notes_on_the_results": {"notes": ["Part of Pb 6p lies far down, among the s bands, which pull its lower mark down to −11.3 eV, and can pull its centre too, which comes out at −3.18 eV, so neither is given as a value.", "The highest energy at which Ba 5p holds most of the states is −12.40 eV, and the next band begins 0.55 eV above that."]}, "run_times": {"this_property": ["Our DFT code, r²SCAN+rVV10 single point with density of states, 2 runs (12 atoms, 48 k-points, 336-point k-mesh for the density of states): 91 s to 1.7 min each on 16 vCPUs (Intel Xeon).", "Of these, the runs added for the analysis of the shells (methods run: r²SCAN+rVV10) used 24 vCPU-minutes.", "Of these, the runs added for the analysis of the band edges (methods run: r²SCAN+rVV10) used 27 vCPU-minutes.", "A calculation may also rest on runs that weren't added for it."]}}